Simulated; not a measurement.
{"formula": "LaY2Al", "space_group": "P4/mmm", "property": "altermagnetism and spin splitting", "method": {"name": "r²SCAN", "program": "dft", "known_error": "Its classing of a given order agreed with a second analysis for all 137 antiferromagnets in our tests, so it is as sure as the calculated order and structure."}, "notes": ["The remaining notes are on the crystal's structure and ground state.", "r²SCAN can give a metal moments that are too large, or that the real one lacks, and can choose the wrong order."], "values": {"is_altermagnet": false, "largest_spin_moment_within_a_sphere_μB": 0.27}, "structure": {"cell": {"a": 3.647, "c": 8.841}, "sites": [["La", "1a", 0, 0, 0], ["Y", "2h", 0.5, 0.5, 0.2943], ["Al", "1b", 0, 0, 0.5]], "relaxed_in": "r²SCAN", "starting_structure": "a calculated one from the Alexandria database"}, "ground_state": {"method": "r²SCAN", "program": "dft", "energy_above_hull_meV_per_atom": 35, "magnetic_order": "antiferromagnetic"}, "notes_on_the_results": {"notes": ["In the calculated order, spins are parallel out to 5.15 Å, and opposed in all of the Y–Y pairs at 5.20 Å and in none at 6.31 Å. The real crystal's pattern can be another.", "It isn't an altermagnet, since a translation takes one spin's atoms to the other's, which makes the two spins' bands the same at every k-point. None of the orders that were searched is one."]}}